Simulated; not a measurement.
{"formula": "ZnSO4·7H2O", "space_group": "P2_12_12_1", "property": "relaxed structure and ground state", "method": {"name": "BEEF-vdW", "program": "VASP 6.6.1", "in_general": "The crystal is relaxed with density functional theory in VASP, a plane-wave PAW code, using BEEF-vdW, a nonlocal van der Waals functional that was trained on molecules, solids and surfaces, with spin. DFT starts from a learned potential's guess (PET-MAD or PET-OMat) where that lies near the starting structure, and from the starting structure too where the guess goes far. A few collinear magnetic orders are tried wherever a moment survives, and the relaxation keeps the starting symmetry unless such an order lowers it. All this is at 0 K, for perfectly ordered crystals, without zero-point energy, spin–orbit coupling or a Hubbard U. VASP gives the energies, forces and stresses, and our own optimiser moves the atoms and the cell, with the stress corrected for the finite cutoff."}, "structure": {"cell": {"a": 6.868, "b": 12.048, "c": 12.398}, "sites": [["Zn", "4a", 0.0405, 0.0786, 0.3933], ["H", "4a", -0.0086, 0.5217, 0.3709], ["H", "4a", 0.0191, 0.8942, 0.5226], ["H", "4a", 0.0252, 0.6376, 0.893], ["H", "4a", 0.0496, 0.5702, 0.4823], ["H", "4a", 0.1038, 0.2645, 0.2781], ["H", "4a", 0.1233, 0.7622, 0.1994], ["H", "4a", 0.0983, 0.9082, -0.0049], ["H", "4a", 0.217, 0.5831, 0.9402], ["H", "4a", 0.1674, 0.7857, 0.9674], ["H", "4a", 0.1923, 0.8764, 0.4424], ["H", "4a", 0.1926, 0.4227, 0.7224], ["H", "4a", 0.1983, 0.9223, 0.7261], ["H", "4a", 0.2404, 0.5439, 0.6811], ["H", "4a", 0.2544, 0.9532, 0.246], ["S", "4a", 0.0064, 0.2232, 0.8197], ["O", "4a", 0.0037, 0.2404, 0.3294], ["O", "4a", 0.0159, 0.3474, 0.822], ["O", "4a", 0.0634, 0.5048, 0.4365], ["O", "4a", 0.0746, 0.1771, 0.924], ["O", "4a", 0.0677, 0.9155, 0.4519], ["O", "4a", 0.1054, 0.6305, 0.9577], ["O", "4a", 0.1352, 0.1812, 0.7295], ["O", "4a", 0.197, 0.6864, 0.7016], ["O", "4a", 0.1943, 0.0273, 0.2449], ["O", "4a", 0.1922, 0.8639, 0.9541], ["O", "4a", 0.236, 0.5355, 0.168]], "relaxed_in": "BEEF-vdW", "starting_structure": "a measured one from the Crystallography Open Database", "before_relaxation": {"space_group": "P2_12_12_1", "cell": {"a": 6.772, "b": 11.728, "c": 11.973}, "sites": [["Zn", "4a", 0.0399, 0.0777, 0.3939], ["H", "4a", 0.015, 0.518, 0.374], ["H", "4a", 0.026, 0.885, 0.496], ["H", "4a", 0.038, 0.631, 0.903], ["H", "4a", 0.06, 0.568, 0.475], ["H", "4a", 0.085, 0.254, 0.271], ["H", "4a", 0.092, 0.754, 0.193], ["H", "4a", 0.122, 0.904, 0.005], ["H", "4a", 0.176, 0.585, 0.945], ["H", "4a", 0.186, 0.81, 0.965], ["H", "4a", 0.197, 0.871, 0.432], ["H", "4a", 0.21, 0.436, 0.714], ["H", "4a", 0.216, 0.912, 0.724], ["H", "4a", 0.238, 0.542, 0.695], ["H", "4a", 0.246, 0.964, 0.25], ["S", "4a", 0.0092, 0.2266, 0.817], ["O", "4a", 0.0047, 0.2392, 0.3293], ["O", "4a", 0.0171, 0.3511, 0.814], ["O", "4a", 0.0657, 0.5097, 0.4376], ["O", "4a", 0.0737, 0.1851, 0.9247], ["O", "4a", 0.0737, 0.9147, 0.4512], ["O", "4a", 0.1091, 0.627, 0.96], ["O", "4a", 0.1369, 0.1803, 0.7287], ["O", "4a", 0.1924, 0.6886, 0.7047], ["O", "4a", 0.1939, 0.0288, 0.2485], ["O", "4a", 0.2032, 0.8642, 0.964], ["O", "4a", 0.2269, 0.5318, 0.1726]]}}, "values": {"volume_Å3_per_atom": 9.5, "density_g_per_cm3": 1.86, "formation_energy_eV_per_atom": -1.053, "band_gap_eV": 4.49, "least_direct_gap_eV": 4.51, "magnetic_order": "none"}, "measured": ["The calculation began from the structure of COD 9017540 (Anderson et al., Mineralogical Magazine, 2005)."], "notes_on_the_results": {"notes": ["Relaxed ZnSO₄·7H₂O: space group P2_12_12_1, 108 atoms in the primitive cell, 9.50 Å³ per atom, 1.86 g/cm³", "Neighbours: Zn has 6 O at 2.10 to 2.21 Å [ZnO₆ octahedron, angles 86 to 96°]. H1, H3, H4, H5, H6, H7, H8, H9, H11, H12, H13 and H14 have 1 O at 0.97 to 0.98 Å, and face 1 O at 1.76 to 1.95 Å (O–H···O 159 to 179°). H2 has 1 O at 0.97 Å, and faces 1 O at 2.02 Å (O–H···O 167°). H10 has 1 O at 0.98 Å, and faces 1 O at 1.74 Å (O–H···O 173°). S has 4 O at 1.48 to 1.51 Å. O1, O5, O6, O9, O10 and O11 have 2 H at 0.97 to 0.98 Å (104 to 109° apart) and 1 Zn at 2.10 to 2.21 Å. O2, O4, O7 and O8 have 1 S at 1.48 to 1.51 Å. O3 has 2 H at 0.97 Å (106° apart).", "The strongest bonds, judged by their lengths, form separate ZnO₆H₁₂, SO₄ and H₂O groups, and the shortest contact between those is H–O at 1.74 Å. Between atoms other than H it is O–O at 2.72 Å.", "DFT ends in this structure both from the starting structure and from a learned potential's guess.", "Formation energy: −1.053 eV per atom, from hcp Zn (space group P6_3/mmc), H₂ molecules, orthorhombic S₈ (space group Fddd) and O₂ molecules.", "Magnetism: no moments survive from a start with parallel spins.", "Band gap (BEEF-vdW): 4.49 eV, indirect, from the zone-boundary point k = (0.5, 0.5, 0) to Γ. The least direct gap is 4.51 eV, at Γ. Here k is in the reciprocal axes of the conventional cell."]}, "run_times": {"this_calculation": ["The learned potential PET-MAD, first guess at the structure, which DFT may not use (108 atoms): 69 s on 4 vCPUs (Intel Xeon).", "VASP, BEEF-vdW single point, 2 runs (108 atoms, 8 k-points, spin-polarised, light settings): 15 min each on 32 vCPUs (AMD EPYC).", "The learned potential PET-OMat, finite-difference Hessian to precondition DFT's relaxation, 4 runs (108 atoms): 53 to 69 s each on 4 vCPUs, summing to 4.0 min.", "VASP, BEEF-vdW relaxation, 3 runs (108 atoms): from 48 min (24 k-points, 3 steps) to 2.8 h (4 k-points, 25 steps) on 32 vCPUs (AMD EPYC), summing to 4.5 h.", "VASP, BEEF-vdW relaxation, unconverged (108 atoms, 4 k-points, 26 steps): 3.0 h on 32 vCPUs (AMD EPYC).", "VASP, BEEF-vdW single point with band energies (108 atoms, 8 k-points, bands at 73 k-points): 76 min on 32 vCPUs (AMD EPYC).", "Together these used 298 vCPU-hours."]}}